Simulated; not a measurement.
{"formula": "YPt4Ga2", "space_group": "P4_2/mnm", "property": "Bader charges", "method": {"name": "r²SCAN, with Bader's analysis of the density", "program": "our DFT code", "known_error": "In our tests on over 100 crystals, our DFT code's and VASP's mean charges of an element differed by 0.01 e in the median, and by about 0.3 e at most, in perchlorates, where our DFT code's match a calculation with all the electrons."}, "notes": ["A Bader charge is not an oxidation state: in a salt it's usually smaller, and in an alloy it also counts how the atoms share the space.", "Our own script averages the atoms' charges, and gives any maximum of the density on a bond between two like atoms of a non-metal or metalloid to those atoms.", "Electrons between the atoms, as in an electride, count as an atom's unless the density has a maximum there.", "The values leave out spin–orbit coupling."], "structure": {"cell": {"a": 7.805, "c": 3.932}, "sites": [["Y", "2a", 0, 0, 0], ["Pt", "8i", 0.1731, 0.5763, 0], ["Ga", "4f", 0.2751, 0.2751, 0]], "relaxed_in": "r²SCAN", "starting_structure": "a calculated one from the Alexandria database"}, "values": {"mean_charges_e": {"Y": 1.87, "Pt": -0.77, "Ga": 0.6}, "mean_basin_volumes_Å3": {"Y": 15.2, "Pt": 20.1, "Ga": 12.0}}, "ground_state": {"method": "r²SCAN", "program": "our DFT code", "energy_above_hull_meV_per_atom": 58, "magnetic_order": "none"}, "run_times": {"this_property": ["Our DFT code, r²SCAN single point with Bader charges (14 atoms, 400 k-points): 1.8 min on 4 vCPUs (Intel Xeon)."]}}